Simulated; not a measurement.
{"formula": "YMg3Ag", "space_group": "P2_1/m", "property": "plasma frequency and Fermi velocity", "method": {"name": "r²SCAN", "program": "The DFT code and BoltzTraP2 26.3.1", "known_error": "In our tests on 28 metals, its plasma frequencies missed the measured ones by 13% in the median and were mostly too high, most of all in the magnets Fe and FeSn, at 1.7 and 2.6 times the measured."}, "notes": ["The sums over the Fermi surface are at 300 K, without spin–orbit coupling. The plasma frequency is Drude's, unscreened. All electrons are taken to have one mean free path λ, which isn't calculated. Correlations that make electrons heavier are left out."], "caution": "Some of these results are doubtful; see the notes after them.", "structure": {"cell": {"a": 5.656, "b": 5.854, "c": 7.565, "beta": 111.05}, "sites": [["Y", "2e", 0.0939, 0.25, 0.379], ["Mg", "2e", 0.0426, 0.25, 0.9017], ["Mg", "4f", 0.5024, 0.0018, 0.8027], ["Ag", "2e", 0.6728, 0.25, 0.5409]], "relaxed_in": "r²SCAN", "starting_structure": "a calculated one from the Alexandria database"}, "values": {"plasma_frequency_eV": 3.54, "rms_fermi_velocity_1e5_m_per_s": 4.68, "resistivity_times_mean_free_path_1e-16_ohm_m2": 20.2, "lowest_plasma_frequency_eV": 3.05, "highest_plasma_frequency_eV": 3.94, "resistivity_times_mean_free_path_along_best_axis_1e-16_ohm_m2": 16.8, "resistivity_times_mean_free_path_along_worst_axis_1e-16_ohm_m2": 26.6}, "ground_state": {"method": "r²SCAN", "program": "dft", "energy_above_hull_meV_per_atom": 42, "magnetic_order": "none"}, "notes_on_the_results": {"notes": ["The plasma frequency is 3.94 eV along b, 3.57 at 19° from a and 3.05 at 19° from the normal to the ab plane, with a root mean square of 3.54. On their own k-mesh, these sums have 0.51 states per eV and atom at the Fermi level.", "The resistivity times λ is 16.8 × 10⁻¹⁶ Ω m² along b, 19.4 at 16° from a and 26.6 at 16° from the normal to the ab plane, with a harmonic mean of 20.2.", "A check of the slopes at some points suggests that the interpolation makes the plasma frequency about 5% too low."]}, "run_times": {"this_property": ["r²SCAN single point with band energies, 23 runs (10 atoms, 200 k-points): from 11 s (bands at 104 k-points) to 41 s (bands at 1,557 k-points) on 16 vCPUs (AMD EPYC), summing to 10 min.", "BoltzTraP2, band interpolation and Boltzmann transport, 4 runs (10 atoms, 7 bands): from 5 s (104 irreducible k-points) to 19 s (1,859 irreducible k-points) on 4 vCPUs (AMD EPYC), summing to 35 s.", "BoltzTraP2, band interpolation and Boltzmann transport, 2 runs (10 atoms, 7 bands): 64 s (5,170 irreducible k-points) and 11 min (14,016 irreducible k-points) on 32 vCPUs.", "Together these used 8.9 vCPU-hours."]}}